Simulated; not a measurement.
{"formula": "Ba2LaCu2VO8", "space_group": "P4/mmm", "property": "relaxed structure and formation energy", "method": {"name": "r²SCAN", "program": "dft", "known_error": "On oxides and halides in our tests, it missed measured formation enthalpies by 0.07 eV per atom and volumes by 1% on average. Its competing phases and elements may have used any of our builds. Put on one zero, their energies agreed within 0.13 meV per atom in nine of ten, but about one magnetic run in fifty ended in another state."}, "notes": ["A learned potential took the relaxation's first steps, and DFT finished it. No distortion of lower symmetry was looked for, except any that an order of spins or orbitals brings, so the crystal may be unstable against one.", "The hull is built from a list of measured and predicted phases of these elements, in the same method. Most of those were relaxed by a learned potential and then loosely by DFT, which in a few left the potential's cell as it was.", "In our tests the cohesive energies of 22 transition metals missed by 0.4 eV per atom on average, and a compound carries its elements' errors in proportion.", "The states at the Fermi level are averaged over about 0.1 eV.", "A label such as O1 counts that element's sites, in the structure's order.", "Our list of phases has no other structure of this formula, so none was compared.", "r²SCAN binds monovalent Cu in oxides too weakly against divalent Cu and the metal, by about 0.1 eV for each Cu atom in our test against measurement. So it makes Cu₂O unstable against CuO and Cu, though the real one is stable.", "Without a U, r²SCAN can turn an insulating oxide or halide with moments into a metal.", "r²SCAN can give a metal moments that are too large, or that the real one lacks, and can choose the wrong order."], "values": {"formation_energy_eV_per_atom": -2.472, "energy_above_hull_meV_per_atom": 86, "cohesive_energy_eV_per_atom": 5.56, "band_gap_eV": 0.0, "states_at_fermi_level_per_eV_per_atom": 0.08, "unenhanced_sommerfeld_coefficient_mJ_per_K2_per_mol_of_atoms": 0.2, "density_g_per_cm3": 6.61, "volume_Å3_per_atom": 12.91, "magnetic_order": "antiferromagnetic", "kind_of_order_is_decided_in_this_method": true, "net_moment_μB_per_formula_unit": 0.0, "dimensions_of_bonding": 3, "is_polar": false, "nearest_neighbours_Å": {"V–O": 1.81, "Cu–O": 1.96, "La–O": 2.52, "Ba–O": 2.78}, "neighbours": {"Ba": "12 O (4 at 2.78, 4 at 2.89 and 4 at 2.94 Å) [BaO₁₂ cuboctahedron]", "La": "8 O at 2.52 Å [LaO₈ cube]", "Cu": "5 O (4 at 1.96 and 1 at 2.33 Å) [CuO₅ square pyramid]", "V": "6 O (2 at 1.81 and 4 at 1.96 Å) [VO₆ octahedron]", "O1": "2 V at 1.96 Å (180° apart) and 4 Ba at 2.89 Å", "O2": "1 V at 1.81 Å, 1 Cu at 2.33 Å (V–O–Cu 180°) and 4 Ba at 2.78 Å", "O3": "2 Cu at 1.96 Å (169° apart), 2 La at 2.52 Å and 2 Ba at 2.94 Å"}, "shortest_distances_of_other_pairs_Å": {"La–Cu": 3.28, "Ba–Cu": 3.42, "Ba–V": 3.49, "Cu–Cu": 3.53, "Ba–La": 3.78, "Ba–Ba": 3.91, "La–La": 3.91, "V–V": 3.91}, "lowest_mixture_of_other_formulas": [{"formula": "Ba3V2O8", "space_group": "R-3m", "share_of_atoms": 0.464, "formation_energy_eV_per_atom": -3.145, "structure_is_from": "the Materials Project"}, {"formula": "La2CuO4", "space_group": "I4/mmm", "share_of_atoms": 0.188, "formation_energy_eV_per_atom": -2.874, "structure_is_from": "the Materials Project"}, {"formula": "Ba2LaCu4O8", "space_group": "Cmmm", "share_of_atoms": 0.134, "formation_energy_eV_per_atom": -1.875, "structure_is_by_analogy": true}, {"formula": "CuO", "space_group": "C2/c", "share_of_atoms": 0.107, "formation_energy_eV_per_atom": -0.771, "structure_is_from": "the Materials Project"}, {"formula": "Ba2LaCu3O6", "space_group": "P4/mmm", "share_of_atoms": 0.107, "formation_energy_eV_per_atom": -2.101, "structure_is_from": "the Materials Project"}], "energy_above_that_mixture_meV_per_atom": 86}, "structure": {"cell": {"a": 3.91, "c": 11.822}, "sites": [["Ba", "2g", 0, 0, 0.3194], ["La", "1a", 0, 0, 0], ["Cu", "2h", 0.5, 0.5, 0.1492], ["V", "1d", 0.5, 0.5, 0.5], ["O", "2e", 0, 0.5, 0.5], ["O", "2h", 0.5, 0.5, 0.3466], ["O", "4i", 0, 0.5, 0.1339]], "relaxed_in": "r²SCAN", "before_relaxation": {"source": "a calculated one from the Open Quantum Materials Database", "space_group": "P4/mmm", "cell": {"a": 3.923, "c": 11.818}, "sites": [["Ba", "2g", 0, 0, 0.318], ["La", "1a", 0, 0, 0], ["Cu", "2h", 0.5, 0.5, 0.1482], ["V", "1d", 0.5, 0.5, 0.5], ["O", "2e", 0, 0.5, 0.5], ["O", "2h", 0.5, 0.5, 0.345], ["O", "4i", 0, 0.5, 0.1326]]}}, "notes_on_the_results": {"notes": ["Through its 12 O, Ba shares faces with 5 Ba, 1 La, 4 Cu and 4 V, and corners with 8 Ba and 4 La. Through its 8 O, La shares faces with 2 Ba, edges with 4 La and 8 Cu, and corners with 8 Ba. Through its 5 O, Cu shares faces with 4 Ba, edges with 4 La, and corners with 4 Cu (Cu–O–Cu 169°) and 1 V. Through its 6 O, V shares faces with 8 Ba, and corners with 2 Cu and 4 V (V–O–V 180°).", "The formation energy is relative to bcc Ba, double hcp La, fcc Cu, bcc V and O₂ molecules."]}, "run_times": {"relaxation_and_ground_state": ["The learned potential PET-OMat, first guess at the structure, which DFT may not use (14 atoms): 8 s on 4 vCPUs (AMD EPYC).", "r²SCAN single point, 6 runs (14 atoms): from 14 s (128 k-points, light settings) to 35 s (128 k-points, spin-polarised, light settings) on 4 vCPUs (AMD EPYC), summing to 2.2 min.", "r²SCAN single point, 12 runs (spin-polarised): from 11 s (28 atoms, 64 k-points, light settings) to 55 s (28 atoms, 400 k-points) on 16 vCPUs, summing to 4.2 min.", "r²SCAN relaxation, 6 runs: from 14 s (14 atoms, 486 k-points, 5 steps) to 53 s (28 atoms, 400 k-points, spin-polarised, 4 steps) on 16 vCPUs (AMD EPYC), summing to 2.4 min.", "r²SCAN single point with band energies (28 atoms, 400 k-points, bands at 72 k-points, spin-polarised): 79 s on 16 vCPUs (AMD EPYC).", "Together these used 2.3 vCPU-hours."]}}